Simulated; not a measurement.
{"formula": "InGaS3", "space_group": "Cmc2_1", "property": "band gap under pressure", "method": {"name": "r²SCAN+rVV10, from cells of slightly less and more volume with the shape and atoms relaxed, at 0 K", "program": "dft", "known_error": "In our tests of r²SCAN on nine mostly stiff crystals without moments, the gap's dE/d ln V was on average 1.0 eV from the measured one and its dE/dP 7 meV per GPa, though a soft crystal's error per GPa can be many times that."}, "notes": ["Its molecules, chains or layers are only weakly bound to one another, so the modulus, and any slope per GPa, is rough.", "The remaining notes are on the crystal's structure and ground state.", "The gap in r²SCAN+rVV10 is typically 20 to 30% too narrow, by our tests."], "caution": "Some of these results are doubtful; see the notes after them.", "structure": {"cell": {"a": 3.763, "b": 19.235, "c": 6.157}, "sites": [["In", "4a", 0, 0.1667, 0], ["Ga", "4a", 0, 0.3856, 0.0555], ["S", "4a", 0, 0.0646, 0.7064], ["S", "4a", 0, 0.2797, 0.2402], ["S", "4a", 0, 0.3969, 0.6948]], "relaxed_in": "r²SCAN+rVV10", "starting_structure": "a calculated one from the Materials Project"}, "values": {"gap_slope_with_pressure_meV_per_GPa": -7.7, "gap_slope_with_log_volume_eV": 0.26, "least_direct_gap_slope_with_log_volume_eV": 0.83, "hydrostatic_bulk_modulus_GPa": 33.9}, "ground_state": {"method": "r²SCAN+rVV10", "program": "dft", "energy_above_hull_meV_per_atom": 0, "band_gap_eV": 2.25, "magnetic_order": "none"}, "notes_on_the_results": {"notes": ["With 2% less and more volume (steps of 0.02 in ln V), and the shape and atoms relaxed, the pressure changes by +0.77 and −0.59 GPa, which is a bulk modulus of 33.9 GPa. Each 1% of volume changes a by 0.11%, b by 0.73% and c by 0.16%.", "The r²SCAN+rVV10 gap changes by −4 meV when squeezed and by +7 meV when stretched, so dE/d ln V is 0.26 eV and dE/dP is −7.7 meV per GPa.", "The least direct gap changes by −14 meV when squeezed and by +19 meV when stretched, so its dE/d ln V is 0.83 eV and its dE/dP is −24.3 meV per GPa.", "A slope of under 1 eV in the volume is within the method's error, so even its sign is unsure."]}, "run_times": {"this_property": ["r²SCAN+rVV10 relaxation in a fixed cell, 6 runs (10 atoms, 200 k-points): from 9 s (1 step) to 22 s (6 steps) on 16 vCPUs (AMD EPYC), summing to 98 s.", "r²SCAN+rVV10 single point with band energies, 3 runs (10 atoms, 40 k-points, bands at 66 k-points): 5 to 8 s each on 16 vCPUs (AMD EPYC), summing to 20 s.", "Together these used 31 vCPU-minutes."]}}